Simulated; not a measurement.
{"formula": "Ni2PtCu", "space_group": "I-4m2", "property": "electric field gradients and quadrupole couplings", "method": {"name": "r²SCAN", "program": "our DFT code", "known_error": "These runs use our DFT code's usual PAW data, as the ground state did."}, "notes": ["The gradients are for atoms at rest. Vzz is the tensor's principal value of largest size. A coupling is the size of eQVzz/h, for the isotope's tabulated quadrupole moment Q (Stone, IAEA, INDC(NDS)-0833, 2021). A site's number counts its element's sites in the structure's order.", "Spin–orbit coupling is left out, which can move the gradients at and beside Pt. In our tests it moved some heavy elements' by next to nothing, and Bi's in Bi₂Se₃ by over half.", "We haven't compared a gradient at Pt with measurement, so the known error doesn't cover it.", "The gradients are those of the magnetic state, whose order, uneven filling of the orbitals or slight distortion can give a site a gradient or an asymmetry that the structure's symmetry forbids. Where it makes a site's atoms differ, the largest is given. An NQR line leaves out the hyperfine field of that order, which would split it.", "The remaining notes are on the crystal's structure and ground state.", "r²SCAN can give a metal moments that are too large, or that the real one lacks, and can choose the wrong order."], "caution": "Some of these results are doubtful; see the notes after them.", "values": {"sites": {"Ni1": {"Vzz_1e21_V_per_m2": 1.54, "asymmetry": 0.0, "isotope": "61Ni", "quadrupole_coupling_size_MHz": 6.04, "highest_NQR_line_MHz": 3.02}, "Ni2": {"Vzz_1e21_V_per_m2": 2.46, "asymmetry": 0.0, "isotope": "61Ni", "quadrupole_coupling_size_MHz": 9.63, "highest_NQR_line_MHz": 4.81}, "Pt": {"Vzz_1e21_V_per_m2": 0.79, "asymmetry": 0.0, "Vzz_axis": "along c"}, "Cu": {"Vzz_1e21_V_per_m2": -0.48, "asymmetry": 0.0, "isotope": "63Cu", "quadrupole_coupling_size_MHz": 2.55, "highest_NQR_line_MHz": 1.27}}}, "structure": {"cell": {"a": 3.667, "c": 7.189}, "sites": [["Ni", "2a", 0, 0, 0], ["Ni", "2c", 0, 0.5, 0.25], ["Pt", "2b", 0, 0, 0.5], ["Cu", "2d", 0, 0.5, 0.75]], "relaxed_in": "r²SCAN", "starting_structure": "a calculated one from the Alexandria database"}, "ground_state": {"method": "r²SCAN", "program": "our DFT code", "energy_above_hull_meV_per_atom": 33, "magnetic_order": "ferromagnetic"}, "notes_on_the_results": {"notes": ["At Pt, a coarser mesh of k-points changes the gradient by 6%.", "By Löwdin's projections in our DFT code, Pt's d orbitals hold 9.14 electrons, and dxy + dx²−y² − (dxz + dyz)/2 − dz² is −0.01, with z along the axis of Vzz. These counts move charge from anions to cations, so they compare only between sites with like neighbours, and to about 0.03 electron. A positive imbalance makes Vzz more positive, but uneven p orbitals, which aren't counted, often outweigh it.", "The gradient at Pt is what is left of large parts that cancel.", "The gradient at Ni1 and Ni2 is less sure than the known error says. In our repeats of gradients over 0.3 × 10²¹ V/m² that passed our other checks, our DFT code's and VASP's sizes differed by over a quarter at 17 of 48 sites of Ni, against 4% of the sites of most other elements.", "At Ni1, Ni2 and Cu, a coarser mesh of k-points may change the gradient by up to a quarter, or by 0.04 × 10²¹ V/m² where it is small."]}, "run_times": {"this_property": ["Our DFT code, r²SCAN single point with electric field gradients (4 atoms, 21,296 k-points, spin-polarised): 84 s on 16 vCPUs (Intel Xeon).", "Our DFT code, r²SCAN single point with electric field gradients on a coarser k-mesh as a check (4 atoms, 8,192 k-points, spin-polarised): 2.6 min on 4 vCPUs (Intel Xeon).", "Our DFT code, r²SCAN single point (4 atoms, 4,500 k-points, spin-polarised): 3.1 min on 4 vCPUs (AMD EPYC).", "Together these used 45 vCPU-minutes."]}}